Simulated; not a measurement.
{"formula": "CsSrUBr6", "space_group": "P-31c", "property": "magnetic ordering temperature, exchange couplings and magnons", "method": {"name": "r²SCAN+U (U = 1 eV on uranium) fit to collinear orders' energies, with a classical Monte Carlo", "program": "The DFT code and UppASD 6.0.2", "known_error": "Our tests had too few crystals with such spins to give its error."}, "notes": ["These values belong to the calculated collinear order, which may well not be the real one, and another order would have others.", "The couplings are from the energies of collinear orders, with the relaxed crystal held. 9 runs were made, in cells of up to 36 atoms. The k-meshes have 9 to 18 points.", "The Curie–Weiss temperature is much rougher than an ordering temperature, and can have the wrong sign where couplings compete.", "With the same couplings, quantum spins S would have mean-field and Curie–Weiss temperatures (S + 1)/S times as large as these classical ones.", "With a U the couplings and magnons may still be too strong. Classical spins order too low, which can hide that in the temperature.", "The remaining notes are on the crystal's structure and ground state.", "The ground state's moments on uranium are the spins alone, without the orbital moments that spin–orbit coupling brings. The real moments on uranium, and their order, may be quite different, or they may vanish.", "In our tests on UO₂, CeO₂ and CeF₃, the gap in r²SCAN+U was about 1 to 3 eV too narrow (against the measured gaps in Chen and Kaltsoyannis, J. Phys. Chem. C 126, 11426, 2022; Lukens et al., Chemical Science, 2023; and Itoh et al., Journal of Luminescence, 2009).", "With spin–orbit coupling a gap in r²SCAN+U is usually too narrow, so it needn't be nearer the real one than the gap without.", "r²SCAN+U can choose the wrong magnetic order, or give one to a crystal that really has none."], "caution": "Some of these results are doubtful; see the notes after them.", "structure": {"cell": {"a": 7.856, "c": 15.382}, "sites": [["Cs", "2b", 0, 0, 0], ["Sr", "2c", "1/3", "2/3", 0.25], ["U", "2d", "2/3", "1/3", 0.25], ["Br", "12i", 0.0115, 0.3822, 0.6399]], "relaxed_in": "r²SCAN+U (U = 1 eV on uranium)", "starting_structure": "a calculated one from the Alexandria database"}, "values": {"curie_temperature_K": null}, "ground_state": {"method": "r²SCAN+U", "program": "dft", "energy_above_hull_meV_per_atom": 31, "magnetic_order": "ferromagnetic", "kind_of_order_is_decided_in_this_method": false}, "notes_on_the_results": {"notes": ["Because of the f moments of U, none of the figures below is given as a value.", "They are fitted to E = −Σ J e·e over pairs of unit vectors, so a positive J favours parallel spins. There are 2 couplings, out to 8.9 Å, which take in those of longer bonds. The fit misses the energies by 0.00 meV per spin, where those energies span 0.04 meV per spin. The spins are U 3.0 μB, by the orders' net moments. Spin–orbit coupling is left out, and the functional describes the f moments of U badly, so what follows may be far from the truth.", "The chief couplings in meV, each with the first atom's number of such neighbours: U–U +0.01 (6 at 7.86 Å), 0.00 (6 at 8.93 Å).", "All of one atom's couplings add up to: U +0.07 meV.", "In the model this order is stable against every small turn, so no spiral, canting or other order lies lower.", "In a classical Monte Carlo (UppASD) it orders at 0.17 K, against 0.26 K in mean field. The Curie–Weiss temperature is +0.26 K for these classical spins.", "Magnons, by UppASD's linear spin-wave theory without anisotropy: their band is 0.07 meV wide, and the stiffness D of ħω = Dq² is 0.33 meV Å², the geometric mean of three principal values that run from 0.08 to 0.66. That is an exchange stiffness A of 0.00 pJ/m.", "The remaining notes are on the crystal's structure and ground state.", "The magnetic order is undecided, since the lowest states are too close to rank with confidence. The spins lie 7.9 Å or more apart and hardly couple, so they would be paramagnetic at all but the lowest temperatures."]}, "run_times": {"this_property": ["r²SCAN+U single point, 2 runs (18 atoms, 18 k-points, spin-polarised): 89 s to 1.9 min each on 4 vCPUs (Intel Xeon).", "r²SCAN+U single point, 7 runs (36 atoms, spin-polarised): from 36 s to 2.2 min (both of those: 12 k-points) on 16 vCPUs, summing to 9.8 min.", "UppASD, classical Heisenberg Monte Carlo temperature scan with the model's ground state and spin waves (2 spins and 12 couplings per cell, supercells of some thousands of spins): 23 s on 16 vCPUs (AMD EPYC).", "Together these used 2.9 vCPU-hours."]}}